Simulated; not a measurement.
{"formula": "Cs6I3Br2F", "space_group": "C2/m", "property": "orbital make-up of the electronic states", "method": {"name": "r²SCAN+rVV10, with Löwdin's projections of the states", "program": "our DFT code", "known_error": "In our tests on 61 crystals, our DFT code and VASP agreed within 0.05 eV on a centre and 1 point on a share nine times in ten, but another choice of orbitals often changes a share by 10 to 60% of itself, and typically moves a centre by 0.1 eV, or by 0.3 for an early metal's d and 0.7 for a metal's p."}, "notes": ["Our DFT code projects the states on free atoms' orbitals, made orthogonal by Löwdin's method, and our own script averages over energy, so counts and shares are approximate.", "A shell's centre is the mean energy of the middle 80% of its filled states, over all its element's atoms, and its marks are the means around their 10% and 90% points. Its count includes its share of the bonds, so a formally empty shell has one too.", "What a shell has below the lowest energy that is counted, as in the 2s bands of N, O and F, is left out, so its count can be short.", "Energies are from the valence-band top, and states are counted down to −12 eV, or −17 for Cs 5p. A shell may have gaps between its marks, so its centre is a mean and needn't be a level. Weight in a distant band can pull a mark far out, and the centre too.", "The shares of the highest filled and the lowest empty state are means over any states that are degenerate with them. Those within 0.3 eV can differ, since a flatter band nearby can outweigh that state.", "The empty d shell of Cs isn't projected on, so the other atoms' shares take in part of that weight.", "These states are calculated without spin–orbit coupling, which would split Br 4p, Cs 5p and I 5p.", "The remaining notes are on the crystal's structure and ground state.", "The gap of a halide in r²SCAN+rVV10 is typically 25 to 35% too narrow, by our tests.", "With spin–orbit coupling a gap in r²SCAN+rVV10 is usually too narrow, so it needn't be nearer the real one than the gap without."], "caution": "Some of these results are doubtful; see the notes after them.", "values": {"filled_shells": {"Cs 5p": {"electrons_per_atom": 6.0, "centre_eV": -7.04, "lower_mark_eV": -7.3, "upper_mark_eV": -6.9}, "I 5p": {"electrons_per_atom": 5.7, "centre_eV": -0.38, "lower_mark_eV": -0.7, "upper_mark_eV": -0.1}, "Br 4p": {"electrons_per_atom": 5.8, "centre_eV": -1.1, "lower_mark_eV": -1.2, "upper_mark_eV": -0.8}, "F 2p": {"electrons_per_atom": 5.9, "centre_eV": -1.72, "lower_mark_eV": -1.7, "upper_mark_eV": -1.7}}, "shares_within_0.3_eV_of_the_valence_band_top_percent": {"I 5p": 96, "Br 4p": 2, "the rest": 3}, "shares_within_0.3_eV_of_the_conduction_band_bottom_percent": {"I 5p": 1, "Br 4p": 1, "the rest": 98}, "shares_of_the_highest_filled_state_percent": {"I 5p": 95, "Br 4p": 4, "the rest": 2}, "shares_of_the_lowest_empty_state_percent": {"the rest": 100}}, "structure": {"cell": {"a": 8.826, "b": 15.203, "c": 8.838, "beta": 109.48}, "sites": [["Cs", "4i", 0.275, 0, 0.7237], ["Cs", "8j", 0.2163, 0.3511, 0.7072], ["I", "2a", 0, 0, 0], ["I", "4g", 0, 0.3177, 0], ["Br", "4h", 0, 0.163, 0.5], ["F", "2d", 0, 0.5, 0.5]], "relaxed_in": "r²SCAN+rVV10", "starting_structure": "a calculated one from the Alexandria database"}, "ground_state": {"method": "r²SCAN+rVV10", "program": "our DFT code", "energy_above_hull_meV_per_atom": 74, "magnetic_order": "none"}, "notes_on_the_results": {"notes": ["The highest energy at which Cs 5p holds most of the states is −6.74 eV, and the next band begins 4.95 eV above that.", "The rest of the states lies in shells that aren't named, such as most elements' outer s, or in no orbital, as between the atoms. At the conduction-band bottom it is so large that the named shells are a poor description. Most metals' empty p shells aren't projected on, so their neighbours' counts and shares take in part of that weight."]}, "run_times": {"this_property": ["Our DFT code, r²SCAN+rVV10 single point with density of states (12 atoms, 48 k-points, 448-point k-mesh for the density of states): 73 s on 16 vCPUs (Intel Xeon)."]}}